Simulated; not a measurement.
{"material": "amorphous SiO₂/largely crystalline HfO₂ with an oxide layer of 75% Nb and 25% Te", "family": "dipole layers between amorphous silica and largely crystalline hafnia", "design": {"dopant": "Te", "codopant": "Nb", "share": 75}, "added_cations_1e14_per_cm2": {"Nb": 5.44, "Te": 1.81}, "method": "Learned potentials made this structure. NEP89 quenched the two films, and PET-MAD relaxed them, and then, with every mass set to 25 u, melted the middle of the stack at 5000 K, held it at 3200 K for 4.5 ps, cooled it to 1400 K in 9 ps and then to 100 K, and relaxed it. r²SCAN at 500 eV (PAW, Γ point, dipole correction) then relaxed it for up to 12 steps, towards 0.12 eV/Å. Atoms tagged 0 stayed where the potentials put them, and those tagged 2 moved as one body. The undoped stacks' and crystalline oxides' values were calculated beforehand in the DFT code, with the same PAW files. A threshold shift is the vacuum step of a blank, which is the same stack with a layer of HfO₂, less this stack's.", "check_against_measurements": "This method missed its check: for six elements, differences between mean shifts were 0.32 V off, where 0.25 was allowed and predicting no change gives 0.44. That supports a large change's direction, and not its size. The other quantities are unchecked. No measured shift was compared for Nb. No measured shift was compared for Te.", "limits": "There is no silicon channel, gate metal or fixed charge, and the layer was put at the interface by hand. The potentials have no explicit long-range electrostatics. PET-MAD's energies favour large dipoles more than r²SCAN's do, so it probably exaggerates differences between layers. The slab's free faces can set its gap. The melt's height is fixed by an assumed volume for each oxide, which the added thickness mostly repeats.", "note": "This is one small glass. Its step scatters from glass to glass by 0.6 to 1.2 V, depending on the layer, so only the mean of many is a prediction. A state's shares are as the DFT code divides it among the atoms, and another division would give other shares.", "zero_of_the_shifts": "The blank only adds HfO₂ to HfO₂, which should shift nothing, yet its vacuum step lies 0.26 ± 0.05 V from that of the stack with no layer, for an unknown cause. So the zero of these shifts is unsure by about that much, and those from the blank were mostly more negative than the measured ones.", "threshold_shift_of_all_cells_V": {"mean": -0.487, "standard_error": 0.064, "cells": 126, "mean_from_the_stack_with_no_layer": -0.21}, "r2SCAN": {"vacuum_step_hafnia_less_silica_eV": -0.589, "slab_gap_eV": 3.277, "highest_filled_state_shares": {"O": 0.95, "Si": 0.0, "Hf": 0.04, "Nb": 0.0, "Te": 0.0}, "lowest_empty_state_shares": {"O": 0.42, "Si": 0.05, "Hf": 0.0, "Nb": 0.04, "Te": 0.49}, "threshold_shift_V": -0.75, "largest_force_left_eV_per_angstrom": 0.358, "dopants": {"Nb": {"effective_coordination_number": 4.24, "oxygen_bond_angstrom": 1.889, "share_of_its_oxygens_on_Si": 0.28, "share_of_its_oxygens_on_Hf": 0.52}, "Te": {"effective_coordination_number": 3.12, "oxygen_bond_angstrom": 1.906, "share_of_its_oxygens_on_Si": 0.29, "share_of_its_oxygens_on_Hf": 0.57}}, "Si_O_Si_bridges": 42, "oxygens_on_one_Si": 12, "O_O_bonds": 0}, "structure_from_the_learned_potentials": {"cell_angstrom": [10.5, 10.5, 30.0], "elements": "O Si O O O O Si O O O Si O O O Si O O Si O Si O Si O O O Si O Si Si O Si Si O O O O Si O O O O O Si O O O O O Si Si Si Si O O O O O O O O Si O O Si Si Si O O Si O Si O Hf O O O Hf Hf Hf O O O Hf Hf O O O Hf Hf O O Hf O O O O Hf O O Hf Hf Hf O O O O O O Hf O Hf O O O O O Hf O Hf Hf O Hf O Hf O O O O O O Hf O Hf O O O O O Hf Hf O O O O Nb O Nb Te Nb O O O O O Nb O O Nb O O Nb O O Te O O O O O O O", "tags": "101011110110010110111010100010111101110000100001001010100100000101101100222222211122122112121111122112221122211121212121212121212211221212111211111111111111111111111111111", "positions_angstrom": [[6.135, 3.276, 13.814], [9.276, 6.598, 8.825], [1.456, 10.387, 10.528], [2.996, 5.014, 5.108], [8.101, 3.177, 10.38], [7.742, 9.209, 12.878], [8.632, 4.606, 10.992], [10.112, 9.247, 11.837], [1.563, 6.036, 6.839], [8.521, 6.034, 10.167], [0.045, 0.211, 11.292], [9.256, 2.443, 7.392], [2.486, 1.594, 8.832], [5.44, 9.229, 11.783], [8.118, 1.306, 7.282], [9.473, 0.869, 10.253], [4.037, 3.827, 11.662], [5.619, 5.34, 8.379], [3.712, 1.109, 11.062], [2.83, 0.425, 9.859], [7.782, 4.838, 12.358], [3.418, 9.474, 7.362], [3.142, 2.093, 13.4], [8.483, 7.932, 8.307], [2.863, 3.136, 15.863], [4.455, 5.193, 5.811], [5.246, 6.572, 5.448], [1.819, 4.564, 6.175], [6.745, 1.893, 14.389], [4.248, 5.209, 7.469], [2.824, 1.753, 14.95], [1.088, 3.961, 10.216], [7.11, 6.257, 17.741], [10.275, 4.452, 11.069], [0.328, 7.123, 8.771], [2.326, 5.049, 10.107], [6.597, 10.238, 12.415], [1.728, 2.778, 11.137], [0.644, 3.569, 8.68], [4.739, 2.2, 7.525], [10.146, 8.079, 6.397], [4.772, 8.794, 6.786], [9.279, 8.751, 13.148], [6.522, 4.073, 7.86], [7.016, 1.912, 6.248], [3.622, 9.763, 8.965], [6.17, 6.789, 7.907], [7.053, 0.783, 11.259], [5.922, 2.996, 6.769], [5.887, 7.631, 6.533], [7.984, 1.552, 10.174], [8.675, 8.676, 6.881], [3.858, 0.723, 15.613], [8.685, 10.321, 6.93], [0.13, 1.197, 12.577], [0.257, 4.085, 6.072], [2.465, 3.141, 6.697], [9.498, 7.176, 13.346], [2.119, 8.528, 7.215], [7.323, 1.287, 8.696], [10.026, 3.853, 7.526], [3.101, 0.407, 6.629], [5.366, 3.873, 5.509], [3.798, 5.183, 10.802], [0.922, 7.451, 7.278], [6.659, 4.815, 13.631], [3.805, 6.651, 11.532], [9.201, 5.213, 7.926], [3.166, 2.467, 11.849], [5.144, 5.262, 9.898], [3.167, 1.871, 7.377], [7.318, 8.254, 6.043], [9.812, 2.359, 23.362], [8.457, 9.362, 24.823], [3.206, 5.858, 24.833], [8.456, 5.858, 24.824], [9.825, 5.857, 23.356], [7.155, 4.106, 24.462], [9.824, 9.36, 23.354], [7.059, 5.684, 21.06], [3.856, 3.961, 18.751], [7.216, 9.801, 20.696], [1.91, 7.608, 24.463], [7.162, 7.609, 24.454], [5.666, 7.665, 19.614], [8.398, 0.622, 22.872], [6.007, 2.36, 24.891], [0.391, 4.12, 20.366], [7.278, 7.642, 20.824], [3.148, 4.101, 22.882], [8.106, 9.272, 16.896], [1.902, 0.61, 24.47], [5.369, 8.454, 16.758], [4.504, 9.42, 21.24], [4.696, 5.672, 16.386], [6.789, 3.431, 18.843], [4.559, 10.248, 17.186], [0.754, 2.359, 24.892], [5.677, 4.106, 23.078], [9.073, 5.9, 17.94], [3.562, 4.114, 20.777], [4.572, 5.859, 23.36], [0.429, 4.106, 23.08], [6.017, 5.864, 24.882], [0.944, 3.929, 18.309], [8.275, 1.819, 13.842], [3.161, 7.611, 22.878], [5.676, 0.613, 23.078], [4.56, 2.36, 23.369], [0.48, 9.229, 17.35], [5.626, 0.617, 20.635], [4.434, 5.858, 21.283], [6.018, 9.357, 24.884], [1.31, 1.212, 15.037], [5.687, 7.61, 23.066], [9.63, 2.586, 21.211], [7.155, 0.611, 24.461], [7.155, 1.901, 20.98], [4.572, 9.36, 23.362], [1.903, 7.855, 17.789], [3.198, 2.362, 24.851], [3.75, 7.629, 20.551], [8.399, 4.1, 22.874], [7.712, 3.868, 20.736], [0.765, 5.862, 24.887], [8.717, 7.435, 19.531], [3.206, 9.362, 24.834], [1.912, 2.652, 20.599], [0.428, 0.613, 23.079], [3.147, 0.622, 22.883], [9.539, 5.592, 14.536], [3.118, 9.456, 18.147], [1.904, 4.106, 24.469], [8.449, 2.36, 24.842], [1.889, 8.306, 20.156], [0.439, 7.609, 23.069], [7.666, 5.238, 14.823], [8.412, 7.611, 22.869], [8.84, 0.635, 20.61], [0.068, 7.564, 20.512], [9.757, 9.296, 21.255], [0.764, 9.356, 24.885], [3.568, 6.818, 18.64], [6.663, 1.852, 16.022], [5.374, 6.866, 17.693], [10.359, 3.711, 14.263], [7.748, 2.56, 17.541], [3.715, 8.484, 12.009], [2.527, 3.271, 17.716], [9.457, 1.378, 16.121], [5.381, 5.779, 13.646], [9.798, 9.573, 14.463], [1.972, 5.271, 20.602], [10.059, 5.818, 21.336], [3.748, 6.342, 14.78], [0.419, 6.693, 18.674], [0.298, 0.616, 19.694], [9.597, 9.946, 16.356], [8.489, 1.26, 18.689], [4.527, 2.319, 21.228], [10.135, 1.898, 14.303], [6.029, 0.596, 13.675], [3.826, 8.159, 13.809], [2.073, 0.782, 20.048], [2.534, 5.358, 14.052], [2.505, 1.476, 18.24], [5.356, 0.69, 18.702], [9.932, 6.393, 16.211], [8.768, 3.977, 16.993], [2.579, 7.28, 16.044], [9.119, 4.475, 19.447]]}, "structure_after_r2SCAN": {"cell_angstrom": [10.5, 10.5, 30.0], "elements": "O Si O O O O Si O O O Si O O O Si O O Si O Si O Si O O O Si O Si Si O Si Si O O O O Si O O O O O Si O O O O O Si Si Si Si O O O O O O O O Si O O Si Si Si O O Si O Si O Hf O O O Hf Hf Hf O O O Hf Hf O O O Hf Hf O O Hf O O O O Hf O O Hf Hf Hf O O O O O O Hf O Hf O O O O O Hf O Hf Hf O Hf O Hf O O O O O O Hf O Hf O O O O O Hf Hf O O O O Nb O Nb Te Nb O O O O O Nb O O Nb O O Nb O O Te O O O O O O O", "tags": "101011110110010110111010100010111101110000100001001010100100000101101100222222211122122112121111122112221122211121212121212121212211221212111211111111111111111111111111111", "positions_angstrom": [[6.277, 3.208, 13.824], [9.276, 6.598, 8.825], [1.496, 10.344, 10.496], [2.996, 5.014, 5.108], [8.17, 3.136, 10.373], [7.851, 9.156, 12.932], [8.716, 4.566, 10.973], [10.17, 9.212, 11.852], [1.563, 6.036, 6.839], [8.55, 6.002, 10.164], [0.101, 0.158, 11.28], [9.256, 2.443, 7.392], [2.486, 1.594, 8.832], [5.564, 9.123, 11.776], [8.118, 1.306, 7.282], [9.535, 0.836, 10.237], [4.104, 3.808, 11.625], [5.619, 5.34, 8.379], [3.794, 1.102, 10.985], [2.852, 0.418, 9.845], [7.95, 4.777, 12.378], [3.418, 9.474, 7.362], [3.285, 1.962, 13.308], [8.483, 7.932, 8.307], [3.437, 2.948, 15.741], [4.455, 5.193, 5.811], [5.246, 6.572, 5.448], [1.819, 4.564, 6.175], [6.902, 1.804, 14.332], [4.248, 5.209, 7.469], [3.074, 1.6, 14.861], [1.152, 3.946, 10.201], [7.436, 5.982, 17.572], [10.352, 4.452, 11.05], [0.328, 7.123, 8.771], [2.385, 5.028, 10.073], [6.708, 10.149, 12.404], [1.794, 2.766, 11.118], [0.644, 3.569, 8.68], [4.739, 2.2, 7.525], [10.146, 8.079, 6.397], [4.772, 8.794, 6.786], [9.404, 8.746, 13.225], [6.522, 4.073, 7.86], [7.016, 1.912, 6.248], [3.622, 9.763, 8.965], [6.17, 6.789, 7.907], [7.139, 0.692, 11.233], [5.922, 2.996, 6.769], [5.887, 7.631, 6.533], [8.04, 1.509, 10.168], [8.675, 8.676, 6.881], [4.008, 0.416, 15.416], [8.685, 10.321, 6.93], [0.288, 1.128, 12.553], [0.257, 4.085, 6.072], [2.465, 3.141, 6.697], [9.646, 7.17, 13.407], [2.119, 8.528, 7.215], [7.323, 1.287, 8.696], [10.026, 3.853, 7.526], [3.101, 0.407, 6.629], [5.366, 3.873, 5.509], [3.838, 5.183, 10.809], [0.922, 7.451, 7.278], [6.808, 4.741, 13.624], [3.798, 6.666, 11.507], [9.201, 5.213, 7.926], [3.247, 2.439, 11.795], [5.18, 5.291, 9.9], [3.167, 1.871, 7.377], [7.318, 8.254, 6.043], [10.387, 1.85, 23.218], [9.032, 8.854, 24.679], [3.781, 5.35, 24.689], [9.032, 5.35, 24.68], [10.4, 5.349, 23.212], [7.73, 3.598, 24.318], [10.4, 8.851, 23.21], [7.583, 5.162, 20.933], [4.481, 3.733, 18.624], [7.753, 9.295, 20.532], [2.485, 7.1, 24.319], [7.737, 7.101, 24.31], [6.053, 7.148, 19.492], [8.973, 0.114, 22.728], [6.582, 1.852, 24.747], [0.955, 3.673, 20.138], [7.62, 7.131, 20.732], [3.724, 3.592, 22.738], [8.237, 8.913, 16.735], [2.477, 0.102, 24.326], [5.492, 8.238, 16.687], [5.04, 8.888, 21.098], [4.936, 5.442, 16.219], [7.289, 2.902, 18.804], [4.704, 10.039, 17.067], [1.33, 1.85, 24.748], [6.252, 3.598, 22.934], [9.374, 5.518, 17.866], [4.112, 3.617, 20.644], [5.148, 5.35, 23.216], [1.004, 3.598, 22.935], [6.592, 5.355, 24.738], [1.505, 3.609, 18.088], [8.417, 1.729, 13.777], [3.736, 7.102, 22.734], [6.251, 0.104, 22.934], [5.135, 1.852, 23.225], [0.59, 8.801, 17.284], [6.173, 0.11, 20.514], [4.97, 5.374, 21.151], [6.593, 8.849, 24.74], [1.511, 1.281, 15.069], [6.262, 7.102, 22.922], [10.211, 2.102, 21.022], [7.73, 0.103, 24.317], [7.745, 1.369, 20.808], [5.147, 8.852, 23.218], [2.127, 7.529, 17.731], [3.773, 1.853, 24.707], [4.148, 7.111, 20.46], [8.974, 3.591, 22.73], [8.301, 3.362, 20.632], [1.34, 5.354, 24.742], [9.113, 6.976, 19.492], [3.781, 8.853, 24.69], [2.507, 2.236, 20.229], [1.004, 0.105, 22.935], [3.722, 0.114, 22.739], [9.666, 5.482, 14.447], [3.229, 9.26, 18.123], [2.479, 3.597, 24.325], [9.024, 1.852, 24.698], [2.289, 7.851, 20.083], [1.014, 7.101, 22.925], [7.798, 5.169, 14.824], [8.987, 7.102, 22.725], [9.397, 0.137, 20.394], [0.479, 7.072, 20.446], [10.324, 8.881, 21.109], [1.34, 8.848, 24.741], [3.898, 6.56, 18.476], [6.837, 1.674, 15.973], [5.688, 6.592, 17.537], [10.466, 3.608, 14.151], [8.148, 2.164, 17.373], [3.822, 8.468, 12.076], [3.147, 3.04, 17.589], [9.598, 1.242, 16.046], [5.559, 5.726, 13.506], [9.942, 9.59, 14.521], [2.522, 4.84, 20.487], [10.552, 5.273, 21.192], [3.933, 6.167, 14.68], [0.796, 6.241, 18.597], [0.852, 0.205, 19.38], [9.707, 9.775, 16.51], [8.966, 0.635, 18.39], [5.113, 1.847, 21.084], [10.294, 1.792, 14.285], [6.127, 0.546, 13.621], [3.984, 8.058, 13.839], [2.644, 0.27, 19.653], [2.752, 5.173, 13.914], [3.203, 1.173, 17.952], [5.736, 0.187, 18.6], [10.182, 6.101, 16.156], [8.989, 3.686, 16.828], [2.764, 7.019, 15.976], [9.632, 3.977, 19.256]]}, "run_times": ["melt and quench of 2 cells with the learned potential PET-MAD, 64 runs (171 atoms): 3,088 to 7,959 s each on 4 vCPUs (AMD EPYC, Intel Xeon).", "r²SCAN relaxation, 128 runs (171 atoms): 127 to 1,144 s each on 16 vCPUs (AMD EPYC, Intel Xeon).", "HSE06 single point, 4 runs (171 atoms): 452 to 833 s each on 16 vCPUs (AMD EPYC, Intel Xeon)."]}